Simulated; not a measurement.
{"formula": "Ca3Ir2B", "space_group": "C2/c", "property": "Mössbauer parameters", "of": {"nucleus": "193Ir"}, "method": {"name": "r²SCAN", "program": "dft", "known_error": "These runs use's own PAW data, which differ from the ground state's."}, "notes": ["Spin–orbit coupling is left out, which can move the gradients at and beside Ir. In our tests it moved some heavy elements' by next to nothing, and Bi's in Bi₂Se₃ by over half."], "values": {"sites": {"Ir": {"isomer_shift_mm_per_s": 2.16, "quadrupole_splitting_mm_per_s": -5.04, "Vzz_1e21_V_per_m2": -32.1, "asymmetry": 0.34, "Vzz_axis": "towards a neighbouring B"}}}, "structure": {"cell": {"a": 9.303, "b": 8.406, "c": 6.909, "beta": 103.42}, "sites": [["Ca", "4e", 0, 0.1196, 0.25], ["Ca", "8f", 0.1776, 0.4337, 0.9841], ["Ir", "8f", 0.1728, 0.2258, 0.6359], ["B", "4e", 0, 0.7889, 0.25]], "relaxed_in": "r²SCAN", "starting_structure": "a guess, made by putting other elements into another crystal's structure, and relaxing or resizing it with learned potentials"}, "ground_state": {"method": "r²SCAN", "program": "dft", "energy_above_hull_meV_per_atom": 15, "magnetic_order": "none"}, "notes_on_the_results": {"notes": ["The parameters are for atoms at rest. Velocities are for the γ ray of 73 keV. The splitting has the sign of eQVzz, for the ground level's tabulated quadrupole moment Q of +751 mb (Stone, IAEA, INDC(NDS)-0833, 2021).", "By Löwdin's projections in the DFT code, Ir's d orbitals hold 8.19 electrons, and dxy + dx²−y² − (dxz + dyz)/2 − dz² is +0.39, with z along the axis of Vzz. These counts move charge from anions to cations, so they compare only between sites with like neighbours, and to about 0.03 electron. A positive imbalance makes Vzz more positive, but uneven p orbitals, which aren't counted, often outweigh it.", "The isomer shift is against Ir metal, from the density at the nucleus by a straight line that is fitted to the measured shifts of 7 sites. So few sites make the known error itself unsure, and five of them are complex ions, which we calculated in salts of our own choice."]}, "run_times": {"this_property": ["r²SCAN single point with electric field gradients (12 atoms, 800 k-points): 71 s on 4 vCPUs (Intel Xeon).", "r²SCAN single point with electric field gradients on a coarser k-mesh as a check (12 atoms, 336 k-points): 40 s on 4 vCPUs (Intel Xeon).", "r²SCAN single point (12 atoms, 336 k-points): 10 s on 16 vCPUs (AMD EPYC).", "Together these used 10 vCPU-minutes."]}}